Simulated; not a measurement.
{"formula": "Nb3SnB2", "space_group": "P6_3/mmc", "property": "orbital make-up of the electronic states", "method": {"name": "r²SCAN, with Löwdin's projections of the states", "program": "our DFT code", "known_error": "In our tests on 61 crystals, our DFT code and VASP agreed within 0.05 eV on a centre and 1 point on a share nine times in ten, but another choice of orbitals often changes a share by 10 to 60% of itself, and typically moves a centre by 0.1 eV, or by 0.3 for an early metal's d and 0.7 for a metal's p."}, "notes": ["Our DFT code projects the states on free atoms' orbitals, made orthogonal by Löwdin's method, and our own script averages over energy, so counts and shares are approximate.", "A shell's centre is the mean energy of the middle 80% of its filled states, over all its element's atoms, and its marks are the means around their 10% and 90% points. Its count includes its share of the bonds, so a formally empty shell has one too.", "Energies are from the Fermi level, and states are counted down to −17 eV. A shell may have gaps between its marks, so its centre is a mean and needn't be a level. Weight in a distant band can pull a mark far out, and the centre too.", "Densities of states are of both spins, and are converged to about 5%, except beside narrow peaks and in dips. Those at the Fermi level are averaged over about 0.1 eV, so beside a steep edge they take in its tail.", "The rest of the states lies in shells that aren't named, such as most elements' outer s, or in no orbital, as between the atoms. Most metals' empty p shells aren't projected on, so their neighbours' counts and shares take in part of that weight.", "These states are calculated without spin–orbit coupling, which would split Sn 5p."], "values": {"filled_shells": {"Nb 4d": {"electrons_per_atom": 4.1, "centre_eV": -2.88, "lower_mark_eV": -6.6, "upper_mark_eV": -0.8}, "Sn 5s": {"electrons_per_atom": 1.3, "centre_eV": -7.88, "lower_mark_eV": -10.5, "upper_mark_eV": -3.9}, "Sn 5p": {"electrons_per_atom": 2.6, "centre_eV": -3.44, "lower_mark_eV": -7.7, "upper_mark_eV": -1.5}, "B 2p": {"electrons_per_atom": 2.4, "centre_eV": -2.96, "lower_mark_eV": -4.9, "upper_mark_eV": -1.7}}, "states_at_the_fermi_level_per_eV_per_atom": 0.29, "mean_states_per_eV_per_atom_in_ranges_from_the_fermi_level": {"−1.5 to 0 eV": 0.32, "−0.3 to 0 eV": 0.35, "0 to 0.3 eV": 0.25, "0 to 1.5 eV": 0.51}, "shares_at_the_fermi_level_percent": {"Nb 4d": 84, "Sn 5p": 7, "B 2p": 6, "the rest": 2}, "states_at_the_fermi_level_per_eV_per_atom_of_its_element": {"Nb 4d": 0.49, "Sn 5s": 0.007, "Sn 5p": 0.13, "B 2p": 0.055}}, "structure": {"cell": {"a": 3.288, "c": 19.246}, "sites": [["Nb", "2a", 0, 0, 0], ["Nb", "4f", "1/3", "2/3", 0.1317], ["Sn", "2b", 0, 0, 0.25], ["B", "4f", "1/3", "2/3", 0.5699]], "relaxed_in": "r²SCAN", "starting_structure": "a calculated one from the Open Quantum Materials Database"}, "ground_state": {"method": "r²SCAN", "program": "our DFT code", "energy_above_hull_meV_per_atom": 60, "magnetic_order": "none"}, "notes_on_the_results": {"notes": ["Within 1.5 eV of the Fermi level the density of states, per eV and atom and averaged over about 0.1 eV, is highest (0.71) at +1.30 eV. Within 1.5 eV of the Fermi level it is lowest (0.19) at −0.80 eV."]}, "run_times": {"this_property": ["Our DFT code, r²SCAN single point with density of states (12 atoms, 432 k-points, 2,116-point k-mesh for the density of states): 17 s on 16 vCPUs (AMD EPYC)."]}}